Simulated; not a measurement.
{"formula": "ScPdAs", "space_group": "P-62m", "property": "band gap", "method": {"name": "HSE06, without phonons or spin–orbit coupling", "program": "dft", "known_error": "In our tests HSE06 closed several narrow gaps, of up to 0.3 eV, and an optical one of 0.75 eV. A zero can also be false where the real crystal has a lower symmetry."}, "caution": "The crystal's structure or ground state is in some doubt; see the notes after the results.", "values": {"band_gap_eV": 0.0}, "structure": {"cell": {"a": 6.81, "c": 3.843}, "sites": [["Sc", "3f", 0.4043, 0, 0], ["Pd", "3g", 0.7345, 0, 0.5], ["As", "1a", 0, 0, 0], ["As", "2d", "1/3", "2/3", 0.5]], "relaxed_in": "r²SCAN", "starting_structure": "a calculated one from the Alexandria database"}, "ground_state": {"method": "r²SCAN", "program": "dft", "energy_above_hull_meV_per_atom": 12, "band_gap_eV": 0.0, "magnetic_order": "none"}, "notes_on_the_results": {"notes": ["The valence and conduction bands overlap, by at least 0.32 eV.", "The remaining notes are on the crystal's structure and ground state.", "The crystal lies 12 meV per atom above another structure of this formula, one from OQMD in space group Pnma."]}, "run_times": {"this_property": ["HSE06 single point with band energies (9 atoms, 112 k-points, bands at 7 k-points): 42 s on 16 vCPUs (AMD EPYC)."]}}